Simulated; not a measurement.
{"formula": "Nd(IO3)3", "space_group": "P2_1/c", "property": "band gap under pressure", "method": {"name": "r²SCAN, from cells of slightly less and more volume with the shape and atoms relaxed, at 0 K", "program": "our DFT code", "known_error": "In our tests of r²SCAN on nine mostly stiff crystals without moments, the gap's dE/d ln V was on average 1.0 eV from the measured one and its dE/dP 7 meV per GPa, though a soft crystal's error per GPa can be many times that; none of those tests used our PAW files with 4f in the core."}, "notes": ["With 4f held in the core, the band edges are those of the other electrons, and the real crystal may have a 4f level between them.", "The slopes leave out spin–orbit coupling, which can change them.", "The remaining notes are on the crystal's structure and ground state.", "Nd is calculated as trivalent, with its 4f electrons held in the core, so their moment and levels are left out. Its PAW file is pslibrary's, regenerated with an added f projector that was set by agreement with VASP.", "The gap in r²SCAN is usually too narrow, but the 4f levels that are left out, above all Pr's and Tb's, can really lie inside a wide gap, and make the real one narrower still.", "The ground state's values with spin–orbit coupling are our DFT code's without it, plus the changes that VASP finds in r²SCAN, since our DFT code can't add it with our PAW files that hold 4f electrons in the core."], "caution": "Some of these results are doubtful; see the notes after them.", "structure": {"cell": {"a": 8.866, "b": 5.947, "c": 16.839, "beta": 114.56}, "sites": [["Nd", "4e", 0.1396, 0.2313, 0.0996], ["I", "4e", 0.0703, 0.1863, 0.3507], ["I", "4e", 0.3591, 0.6393, 0.5225], ["I", "4e", 0.4168, 0.5916, 0.801], ["O", "4e", 0.0609, 0.0528, 0.703], ["O", "4e", 0.0931, 0.0894, 0.458], ["O", "4e", 0.0952, 0.609, 0.67], ["O", "4e", 0.1349, 0.5975, 0.4911], ["O", "4e", 0.3338, 0.5892, 0.8829], ["O", "4e", 0.3428, 0.1834, 0.2548], ["O", "4e", 0.3595, 0.0859, 0.9471], ["O", "4e", 0.3702, 0.5003, 0.1329], ["O", "4e", 0.4028, 0.0304, 0.1194]], "relaxed_in": "r²SCAN", "starting_structure": "a calculated one from the Materials Project"}, "values": {"gap_slope_with_pressure_meV_per_GPa": null, "gap_slope_with_log_volume_eV": null, "least_direct_gap_slope_with_log_volume_eV": 3.5, "hydrostatic_bulk_modulus_GPa": 35.7}, "ground_state": {"method": "r²SCAN", "program": "our DFT code", "energy_above_hull_meV_per_atom": 0, "band_gap_eV": 3.94, "band_gap_with_spin_orbit_eV": 3.85, "magnetic_order_without_4f_moments": "none"}, "notes_on_the_results": {"notes": ["With 2% less and more volume (steps of 0.02 in ln V), and the shape and atoms relaxed, the pressure changes by +0.79 and −0.64 GPa, which is a bulk modulus of 35.7 GPa. Each 1% of volume changes a by 0.19%, b by 0.48% and c by 0.33%, and the angles too.", "The r²SCAN gap changes by −69 meV when squeezed and by +59 meV when stretched. Those make no single slope, as the bottom of the conduction bands moves to another k-point when stretched. The squeezed side alone gives a dE/d ln V of 3.46 eV and the stretched side 2.94, and neither counts as a result.", "The least direct gap changes by −69 meV when squeezed and by +71 meV when stretched, so its dE/d ln V is 3.50 eV and its dE/dP is −97.9 meV per GPa."]}, "run_times": {"this_property": ["Our DFT code, r²SCAN relaxation in a fixed cell, 7 runs (52 atoms, 60 k-points): from 1.7 min (5 steps) to 6.9 min (7 steps) on 16 vCPUs (Intel Xeon), summing to 25 min.", "Our DFT code, r²SCAN single point with band energies, 3 runs (52 atoms, 12 k-points): from 27 s to 35 s (both of those: bands at 34 k-points) on 16 vCPUs (Intel Xeon), summing to 94 s.", "Together these used 7.2 vCPU-hours."]}}